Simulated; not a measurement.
{"formula": "CdAl2Se4", "space_group": "I-4", "property": "band gap", "method": {"name": "HSE06, without phonons or spin–orbit coupling, but for the values that name the coupling", "program": "dft", "known_error": "In our tests on 150 semiconductors to which it gave 1 to 4 eV, HSE06 missed the measured gap by 0.3 eV on average, and was up to about 1 eV too narrow in ionic ones."}, "notes": ["The change that spin–orbit coupling makes to the gap is from HSE06 made self-consistent with it.", "In our tests on 16 gaps under 4 eV, HSE06 with the coupling was 0.2 eV narrower than measured on average, and it can be 1 eV narrower in an ionic crystal."], "caution": "The crystal's structure or ground state is in some doubt; see the notes after the results.", "structure": {"cell": {"a": 5.774, "c": 10.72}, "sites": [["Cd", "2a", 0, 0, 0], ["Al", "2b", 0, 0, 0.5], ["Al", "2c", 0, 0.5, 0.25], ["Se", "8g", 0.2343, 0.228, 0.3623]], "relaxed_in": "r²SCAN+rVV10", "starting_structure": "a measured one from the Crystallography Open Database"}, "values": {"band_gap_eV": 3.13, "gap_type": "direct", "valence_top_at": "Γ", "conduction_bottom_at": "Γ", "least_direct_gap_eV": 3.13, "band_gap_with_spin_orbit_eV": 2.99, "least_direct_gap_with_spin_orbit_eV": 2.99}, "measured": ["The measured optical gap is 2.95 eV, assuming a direct transition, at room temperature, by optical transmittance and reflectance, on a single crystal, taken here to be of the form with space group I-4 (Krauss et al., Crystal Research and Technology, 1997).", "A measured optical gap includes the effect of vibrations, which usually narrow it, by as much as 1 eV in the widest gaps. The exciton's binding lowers it too, and only some calculations include that. It can lie above a calculated one where the gap is indirect or forbidden, or where it is read from a Tauc plot, which depends on the kind of transition that is assumed.", "Measured: band gap 3.07 eV (single crystal, 85 K, transmittance and reflectance).", "Measured: band gap 3.08 eV (13 K, optical energy gap)."], "ground_state": {"method": "r²SCAN+rVV10", "program": "dft", "energy_above_hull_meV_per_atom": 0, "band_gap_eV": 2.68, "magnetic_order": "none"}, "notes_on_the_results": {"notes": ["The remaining notes are on the crystal's structure and ground state.", "Learned potentials relaxed some other structures of this formula and put them higher, and DFT didn't calculate them, so one may still be lower."]}, "run_times": {"this_property": ["HSE06 single point with band energies (7 atoms, 4×4×4 k-mesh, bands at 1 k-point): 22 s on 16 vCPUs (AMD EPYC).", "r²SCAN+SOC single point with band energies (7 atoms, 32 k-points, with a search for the band edges over many further k-points): 10 s on 16 vCPUs (AMD EPYC).", "HSE06+SOC single point (7 atoms, 4×4×4 k-mesh): 82 s on 16 vCPUs (AMD EPYC).", "r²SCAN single point, 2 runs (7 atoms): 7 s (4×4×4 k-mesh) and 17 s (245 k-points) on 4 vCPUs (AMD EPYC).", "r²SCAN single point with band energies, 2 runs (7 atoms, 4×4×4 k-mesh): 10 s (bands at 18 k-points) and 16 s (bands at 62 k-points) on 4 vCPUs (AMD EPYC).", "Together these used 34 vCPU-minutes."]}}